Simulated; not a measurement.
{"formula": "C8H12FNO4S", "space_group": "P-1", "property": "band gap", "method": {"name": "HSE06, without phonons or spin–orbit coupling, but for the values that name the coupling", "program": "dft", "known_error": "In our tests on crystals of molecules or rare-gas atoms, HSE06's gap was 2 to 4.6 eV narrower than our G₀W₀'s and 3.8 narrower than one measured band gap, though 0.3 above one edge of absorption."}, "notes": ["Coordinates of k are in the reciprocal axes of the conventional cell."], "values": {"band_gap_eV": 4.6, "gap_type": "indirect", "valence_top_at": "zone-boundary point k = (0.5, 0.5, 0)", "conduction_bottom_at": "Γ", "least_direct_gap_eV": 4.71, "least_direct_gap_at": "zone-boundary point k = (0.5, 0.5, 0)", "band_gap_with_spin_orbit_eV": 4.6}, "structure": {"cell": {"a": 6.917, "b": 7.479, "c": 9.624, "alpha": 80.61, "beta": 81.14, "gamma": 78.35}, "sites": [["C", "2i", 0.0313, 0.357, 0.3031], ["C", "2i", 0.0505, 0.6147, 0.1129], ["C", "2i", 0.0532, 0.2218, 0.9711], ["C", "2i", 0.2499, 0.167, 0.9543], ["C", "2i", 0.2631, 0.4015, 0.7342], ["C", "2i", 0.3039, 0.2547, 0.6318], ["C", "2i", 0.3803, 0.2631, 0.8424], ["C", "2i", 0.4663, 0.1414, 0.7213], ["H", "2i", 0.0411, 0.8485, 0.9466], ["H", "2i", 0.0541, 0.3871, 0.4061], ["H", "2i", 0.0685, 0.7422, 0.6806], ["H", "2i", 0.1726, 0.2984, 0.2475], ["H", "2i", 0.1814, 0.1797, 0.6432], ["H", "2i", 0.3189, 0.0501, 1.0236], ["H", "2i", 0.3497, 0.2987, 0.5201], ["H", "2i", 0.3394, 0.5164, 0.6922], ["H", "2i", 0.3577, 0.674, 0.9188], ["H", "2i", 0.4736, -0.0077, 0.7484], ["H", "2i", 0.4287, 0.3745, 0.1495], ["H", "2i", 0.4901, 0.3135, 0.8891], ["O", "2i", 0.1485, 0.9208, 0.259], ["O", "2i", 0.2331, 0.5617, 0.0808], ["O", "2i", 0.2883, 0.636, 0.408], ["O", "2i", 0.4501, 0.716, 0.8384], ["N", "2i", 0.058, 0.4767, 0.7817], ["S", "2i", 0.2924, 0.8233, 0.3491], ["F", "2i", 0.2605, 0.9345, 0.481]], "relaxed_in": "r²SCAN+rVV10", "starting_structure": "a measured one from the Crystallography Open Database"}, "ground_state": {"method": "r²SCAN+rVV10", "program": "dft", "energy_above_hull_meV_per_atom": 254, "band_gap_eV": 3.56, "magnetic_order": "none"}, "notes_on_the_results": {"notes": ["Spin–orbit coupling doesn't change the gap in r²SCAN on this structure, and so is taken not to change HSE06's.", "The remaining notes are on the crystal's structure and ground state.", "Its volume ends 11% smaller and its cell's c ends 7% shorter than in the measured structure from which it began. The calculation leaves out thermal and zero-point expansion."]}, "run_times": {"this_property": ["HSE06 single point with band energies (54 atoms, 12 k-points, bands at 7 k-points): 22 s on 16 vCPUs (AMD EPYC).", "r²SCAN single point, 2 runs (54 atoms): 8 s (24 k-points) and 14 s (90 k-points) on 16 vCPUs.", "r²SCAN single point with band energies, 3 runs (54 atoms, 24 k-points): from 6 s (bands at 15 k-points) to 18 s (bands at 91 k-points) on 16 vCPUs (AMD EPYC), summing to 36 s.", "r²SCAN+SOC single point with band energies (54 atoms, 24 k-points, with a search for the band edges over many further k-points): 23 s on 16 vCPUs (AMD EPYC).", "Together these used 27 vCPU-minutes.", "Of these, the runs added for a study of the band edges with spin–orbit coupling (methods run: r²SCAN, r²SCAN+SOC) used 22 vCPU-minutes.", "A calculation may also rest on runs that weren't added for it."]}}